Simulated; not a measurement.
{"formula": "RbDyS2", "space_group": "R-3m", "property": "point defect", "of": {"defect": "Ba on Rb's site"}, "method": {"name": "HSE06 supercell at one k-point, with the atoms held where r²SCAN+rVV10 left them after a search in PBEsol, and corrected for its size", "program": "VASP 6.6.1, with our DFT code for the band gap and the permittivities, and pydefect 0.10.1 for the correction"}, "notes": ["Charges from +1 to −1 were calculated, in a supercell of 48 atoms whose images lie 11.3 Å apart. There, at one mean-value k-point, away from Γ, VASP relaxed nine defect structures with PBEsol, and then, with r²SCAN+rVV10, the best at each charge that the defect held. A relaxation stops, often at its first step in the second functional, once it is predicted to gain under 4 meV more in the first or 8 meV in the second, and that gain is counted. One that runs out of steps may have up to 50 meV left. The size correction (after Kumagai and Oba) uses a static permittivity of 7.3 to 13.0 by axis.", "Only the nearest neighbours are listed, so longer bonds may be left out.", "The remaining notes are on the crystal's structure and ground state.", "Dy is calculated as trivalent, with its 4f electrons held in the core, so their moment and levels are left out. Its PAW file is pslibrary's, regenerated with an added f projector that was set by agreement with VASP.", "The gap in r²SCAN+rVV10 is usually too narrow, but the 4f levels that are left out, above all Pr's and Tb's, can really lie inside a wide gap, and make the real one narrower still."], "caution": "Some of these results are doubtful; see the notes after them.", "structure": {"cell": {"a": 4.036, "c": 22.828}, "sites": [["Rb", "3a", 0, 0, 0], ["Dy", "3b", 0, 0, 0.5], ["S", "6c", 0, 0, 0.2312]], "relaxed_in": "r²SCAN+rVV10", "starting_structure": "a measured one from the Crystallography Open Database"}, "values": {"host_band_gap_eV": 3.19, "stable_charges": [1, 0], "transition_levels": [{"charges": "+1/0", "above_valence_band_eV": 3.13, "below_conduction_band_eV": 0.06, "kind": "shallow donor"}]}, "ground_state": {"method": "r²SCAN+rVV10", "program": "our DFT code", "energy_above_hull_meV_per_atom": 0, "magnetic_order_without_4f_moments": "none"}, "notes_on_the_results": {"notes": ["VASP then ran HSE06 on two of the defect's structures and on the perfect cell, with the atoms held. Those are the states that were stable in r²SCAN or might become so, and the hybrid hasn't tested any other charge. The valence-band top is the perfect cell's highest level, moved by r²SCAN's step from its k-point to the true top, and the gap of 3.2 eV is HSE06's by our DFT code. The 4f electrons of Dy are held in the core, so any band edge, level or trapping that they would bring is left out.", "As the Fermi level rises through the gap, the defect's charge goes from +1 to 0. (+1/0) is shallow: no deeper state of its electron was found, and a hydrogen-like model with a calculated band mass of 0.51 free-electron masses binds it by roughly 0.061 eV. No negative state was found to be stable in the gap.", "Counting from the valence-band top, the study from r²SCAN+rVV10's energies, in the same gap, has (+1/0) shallow, about 0.061 eV from the conduction-band bottom by a hydrogen-like model.", "At a charge of +1, it has 6 S at 3.20 Å, where Rb had 6 S at 3.30 Å.", "In HSE06 some of the charge is in a band at a charge of 0, so that state is left out.", "At a charge of −1 the extra electrons spread widely from each of the search's usual starting structures that settled in PBEsol, whose conduction band lies too low. So three distorted starting structures were relaxed again at a k-point where that band lies 0.28 eV higher. None gave a settled structure with those electrons localised in the gap. A DX centre isn't ruled out.", "These further numbers aren't settled. A state at a charge of 0 isn't counted, since some of the charge is in a band. If it is counted, then by HSE06's own states, at +1 and 0, (+1/0) lies 0.09 eV below the conduction-band bottom. The energy of so spread an electron depends on the cell. At its one k-point, the perfect crystal's lowest empty level lies 0.24 eV above the conduction-band bottom, and the electron gains up to 0.10 eV by exchange with itself.", "A shallow level's depth isn't the hybrid's own, since the model takes its mass and permittivity from the study in r²SCAN. HSE06 often makes so wide a gap too narrow, by a few tenths of an eV or, in the widest, by over 2 eV, so levels may lie further from one edge or both than is given, and one just inside the true gap may be missed."], "on_the_method": {"known_error": "Twenty donors' levels were 0.13 eV from measured ones on average, but the eight deeper than 0.1 eV were 0.3 off and the worst 1.2."}}, "run_times": {"this_property": ["Our DFT code, r²SCAN single point, 2 runs (4 atoms): 5 s (100 k-points) and 6 s (432 k-points) on 4 vCPUs (AMD EPYC).", "Our DFT code, r²SCAN single point with band energies, 3 runs (4 atoms): from 5 s (100 k-points, bands at 8 k-points) to 6 s (196 k-points, bands at 4 k-points) on 4 vCPUs (AMD EPYC), summing to 17 s.", "Our DFT code, HSE06 single point (4 atoms, 100 k-points): 11 s on 16 vCPUs (AMD EPYC).", "Our DFT code, r²SCAN DFPT Γ-point phonons, permittivity and Born charges with their ground state (4 atoms, 100 k-points, 240-point k-mesh for the field's response in a reduced basis, 1,400-point k-mesh for the sum of the electric susceptibility): 2.7 min on 4 vCPUs (AMD EPYC).", "pydefect, finite-size charge corrections, 9 runs: 2 to 3 s each on 4 vCPUs (AMD EPYC), summing to 19 s.", "Its runs, timed or not, include those on the perfect crystal, and the semilocal search for the defect's structures."]}}